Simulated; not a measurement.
{"material": "amorphous SiO₂/largely crystalline HfO₂ with an oxide layer of 75% La and 25% Ga", "family": "dipole layers between amorphous silica and largely crystalline hafnia", "design": {"dopant": "La", "codopant": "Ga", "share": 25}, "added_cations_1e14_per_cm2": {"Ga": 1.81, "La": 5.44}, "method": "Learned potentials made this structure. NEP89 quenched the two films, and PET-MAD relaxed them, and then, with every mass set to 25 u, melted the middle of the stack at 5000 K, held it at 3200 K for 4.5 ps, cooled it to 1400 K in 9 ps and then to 100 K, and relaxed it. r²SCAN at 500 eV (PAW, Γ point, dipole correction) then relaxed it for up to 12 steps, towards 0.12 eV/Å. Atoms tagged 0 stayed where the potentials put them, and those tagged 2 moved as one body. The undoped stacks' and crystalline oxides' values were calculated beforehand in the DFT code, with the same PAW files. A threshold shift is the vacuum step of a blank, which is the same stack with a layer of HfO₂, less this stack's.", "check_against_measurements": "This method missed its check: for six elements, differences between mean shifts were 0.32 V off, where 0.25 was allowed and predicting no change gives 0.44. That supports a large change's direction, and not its size. The other quantities are unchecked. No measured shift was compared for Ga.", "limits": "There is no silicon channel, gate metal or fixed charge, and the layer was put at the interface by hand. The potentials have no explicit long-range electrostatics. PET-MAD's energies favour large dipoles more than r²SCAN's do, so it probably exaggerates differences between layers. The slab's free faces can set its gap. The melt's height is fixed by an assumed volume for each oxide, which the added thickness mostly repeats.", "note": "This is one small glass. Its step scatters from glass to glass by 0.6 to 1.2 V, depending on the layer, so only the mean of many is a prediction. A state's shares are as the DFT code divides it among the atoms, and another division would give other shares.", "zero_of_the_shifts": "The blank only adds HfO₂ to HfO₂, which should shift nothing, yet its vacuum step lies 0.26 ± 0.05 V from that of the stack with no layer, for an unknown cause. So the zero of these shifts is unsure by about that much, and those from the blank were mostly more negative than the measured ones.", "threshold_shift_of_all_cells_V": {"mean": -0.557, "standard_error": 0.062, "cells": 128, "mean_from_the_stack_with_no_layer": -0.292}, "r2SCAN": {"vacuum_step_hafnia_less_silica_eV": -0.609, "slab_gap_eV": 4.053, "highest_filled_state_shares": {"Si": 0.0, "O": 0.95, "Hf": 0.05, "La": 0.0, "Ga": 0.0}, "lowest_empty_state_shares": {"Si": 0.02, "O": 0.47, "Hf": 0.14, "La": 0.29, "Ga": 0.09}, "threshold_shift_V": -0.796, "largest_force_left_eV_per_angstrom": 0.353, "dopants": {"Ga": {"effective_coordination_number": 3.96, "oxygen_bond_angstrom": 1.863, "share_of_its_oxygens_on_Si": 0.25, "share_of_its_oxygens_on_Hf": 0.5}, "La": {"effective_coordination_number": 5.53, "oxygen_bond_angstrom": 2.447, "share_of_its_oxygens_on_Si": 0.54, "share_of_its_oxygens_on_Hf": 0.5}}, "Si_O_Si_bridges": 42, "oxygens_on_one_Si": 12, "O_O_bonds": 0}, "structure_from_the_learned_potentials": {"cell_angstrom": [10.5, 10.5, 29.0], "elements": "Si O Si O O Si Si O Si O O O O Si O Si O O O O Si O Si O O Si Si Si O O O O Si O O Si O O O Si O O O Si O Si O O O O O O O Si Si O O O O O O O Si Si Si O Si O O Si O O O Hf O O O Hf Hf O Hf O O O O O O O O O O Hf O O O Hf O O O Hf O O O O O Hf O O O Hf O Hf O Hf Hf O Hf O O O O O Hf Hf O Hf Hf O O O Hf O Hf Hf O O Hf O O O Hf O Hf Hf O La O O La O O O La O O Ga La O Ga La O La O O", "tags": "00001100011011111111101000011110101011010100110101001100111000000000110012211121221212212221111111212211222122122122121112221111221221122122211111111111111111111111", "positions_angstrom": [[4.75, 7.036, 8.522], [2.42, 5.132, 5.776], [0.911, 1.338, 6.041], [9.968, 1.146, 5.272], [9.201, 0.358, 12.271], [7.279, 5.555, 9.182], [4.015, 5.354, 6.154], [6.361, 6.863, 8.732], [9.177, 10.267, 5.705], [10.188, 7.555, 9.699], [5.551, 0.292, 11.896], [8.077, 5.046, 7.875], [2.186, 3.893, 12.749], [4.311, 0.662, 10.962], [6.585, 4.23, 9.878], [8.478, 9.427, 15.562], [2.874, 4.404, 10.245], [8.358, 0.436, 16.276], [4.575, 0.703, 9.344], [1.875, 8.845, 9.544], [1.696, 4.86, 9.22], [4.184, 5.686, 7.763], [2.99, 8.419, 10.694], [8.884, 2.545, 7.987], [4.571, 6.675, 5.366], [6.017, 2.934, 6.129], [1.333, 4.062, 6.37], [7.146, 2.891, 10.634], [2.35, 7.611, 11.928], [4.465, 7.021, 18.498], [3.265, 9.946, 11.243], [9.097, 10.41, 7.345], [1.073, 2.723, 13.079], [2.568, 8.235, 5.385], [3.709, 2.147, 11.405], [8.727, 3.839, 7.014], [0.596, 2.106, 11.656], [6.905, 1.562, 9.715], [7.56, 3.459, 5.924], [9.856, 6.216, 10.618], [10.188, 4.301, 6.377], [8.711, 2.812, 11.026], [1.618, 2.688, 5.535], [0.97, 7.788, 8.738], [1.823, 6.392, 8.705], [9.644, 1.482, 11.228], [4.386, 8.223, 7.462], [10.412, 3.421, 13.971], [6.209, 0.022, 7.381], [9.814, 0.758, 9.77], [0.701, 8.116, 7.203], [10.209, 9.089, 5.185], [0.272, 4.951, 10.06], [3.374, 3.72, 11.621], [6.171, 10.5, 5.751], [0.667, 1.459, 7.641], [8.293, 5.997, 10.337], [4.554, 4.589, 12.376], [4.165, 7.548, 9.956], [5.818, 1.536, 5.29], [7.659, 10.104, 5.175], [1.819, 3.884, 7.892], [4.148, 8.184, 5.839], [5.887, 1.155, 8.491], [1.2, 8.951, 5.899], [4.926, 4.071, 5.737], [9.696, 1.158, 8.231], [5.078, 9.391, 5.25], [10.016, 6.624, 12.168], [5.953, 4.097, 13.147], [1.77, 10.483, 5.911], [5.759, 2.565, 7.7], [1.679, 0.402, 16.342], [4.354, 2.458, 23.4], [0.354, 9.462, 21.812], [6.81, 4.232, 20.05], [4.45, 10.447, 14.973], [2.487, 0.554, 18.204], [7.02, 7.708, 22.298], [9.881, 9.627, 14.691], [4.356, 5.957, 23.399], [3.211, 0.709, 23.822], [9.431, 4.196, 19.723], [5.653, 7.707, 23.77], [6.808, 9.203, 17.776], [0.356, 5.96, 21.812], [5.604, 9.461, 21.814], [1.5, 0.572, 19.986], [0.401, 4.208, 23.767], [8.13, 2.458, 22.009], [8.132, 5.959, 22.007], [8.164, 7.654, 18.464], [6.924, 7.523, 20.135], [8.991, 8.064, 16.335], [4.219, 4.449, 19.583], [8.135, 4.347, 18.024], [6.565, 1.08, 19.754], [3.704, 9.55, 18.139], [8.46, 4.209, 23.82], [0.167, 5.866, 19.69], [5.601, 2.46, 21.813], [3.212, 7.709, 23.821], [1.105, 2.507, 18.043], [8.858, 2.297, 18.13], [0.351, 2.457, 21.809], [9.606, 2.457, 23.397], [3.21, 4.209, 23.825], [3.302, 4.093, 16.544], [5.652, 4.208, 23.769], [9.608, 9.458, 23.4], [9.582, 7.604, 20.009], [9.605, 5.957, 23.397], [0.404, 0.71, 23.769], [10.398, 2.435, 19.733], [1.769, 4.209, 22.296], [2.882, 9.46, 22.01], [2.638, 3.987, 18.41], [5.604, 5.958, 21.812], [1.697, 5.849, 18.302], [9.392, 0.689, 20.027], [1.628, 7.758, 20.179], [8.462, 0.71, 23.824], [4.356, 9.459, 23.399], [7.019, 0.709, 22.299], [1.06, 9.056, 17.982], [0.069, 9.396, 19.798], [0.748, 8.505, 15.906], [6.872, 6.041, 17.952], [2.879, 2.46, 22.011], [2.883, 5.958, 22.01], [5.475, 2.742, 19.503], [5.652, 0.71, 23.771], [1.768, 0.708, 22.295], [5.683, 6.007, 19.662], [0.59, 6.812, 14.853], [8.131, 9.459, 22.016], [1.771, 7.709, 22.296], [9.149, 9.444, 18.417], [8.462, 7.706, 23.824], [0.403, 7.71, 23.768], [7.018, 4.209, 22.296], [1.428, 4.082, 20.177], [7.921, 0.462, 18.43], [2.651, 7.723, 18.409], [2.648, 7.703, 16.324], [5.217, 8.395, 16.417], [5.594, 3.284, 14.54], [7.098, 9.204, 14.762], [9.136, 5.497, 14.345], [3.729, 2.067, 18.655], [9.397, 6.018, 18.062], [6.123, 3.457, 17.562], [6.303, 0.788, 13.86], [1.705, 1.546, 13.973], [1.863, 9.098, 14.229], [2.672, 0.189, 14.763], [0.261, 8.944, 12.507], [8.855, 4.076, 16.167], [5.086, 4.291, 16.113], [2.847, 6.368, 14.278], [7.102, 5.164, 13.343], [10.214, 2.076, 16.008], [4.879, 6.036, 15.384], [6.438, 2.859, 12.128]]}, "structure_after_r2SCAN": {"cell_angstrom": [10.5, 10.5, 29.0], "elements": "Si O Si O O Si Si O Si O O O O Si O Si O O O O Si O Si O O Si Si Si O O O O Si O O Si O O O Si O O O Si O Si O O O O O O O Si Si O O O O O O O Si Si Si O Si O O Si O O O Hf O O O Hf Hf O Hf O O O O O O O O O O Hf O O O Hf O O O Hf O O O O O Hf O O O Hf O Hf O Hf Hf O Hf O O O O O Hf Hf O Hf Hf O O O Hf O Hf Hf O O Hf O O O Hf O Hf Hf O La O O La O O O La O O Ga La O Ga La O La O O", "tags": "00001100011011111111101000011110101011010100110101001100111000000000110012211121221212212221111111212211222122122122121112221111221221122122211111111111111111111111", "positions_angstrom": [[4.75, 7.036, 8.522], [2.42, 5.132, 5.776], [0.911, 1.338, 6.041], [9.968, 1.146, 5.272], [9.317, 0.598, 12.365], [7.264, 5.554, 9.164], [4.015, 5.354, 6.154], [6.361, 6.863, 8.732], [9.177, 10.267, 5.705], [10.207, 7.548, 9.727], [5.603, 0.274, 11.752], [8.077, 5.046, 7.875], [2.282, 3.921, 12.617], [4.321, 0.637, 10.902], [6.56, 4.22, 9.808], [8.177, 9.05, 15.105], [2.926, 4.407, 10.14], [8.149, 0.098, 15.798], [4.551, 0.711, 9.285], [1.878, 8.899, 9.459], [1.7, 4.872, 9.198], [4.184, 5.686, 7.763], [2.959, 8.423, 10.639], [8.884, 2.545, 7.987], [4.571, 6.675, 5.366], [6.017, 2.934, 6.129], [1.333, 4.062, 6.37], [7.183, 2.896, 10.534], [2.195, 7.568, 11.742], [4.396, 6.715, 18.06], [3.266, 9.934, 11.207], [9.097, 10.41, 7.345], [1.093, 2.836, 12.915], [2.568, 8.235, 5.385], [3.728, 2.126, 11.344], [8.727, 3.839, 7.014], [0.667, 2.254, 11.463], [6.947, 1.537, 9.667], [7.56, 3.459, 5.924], [9.844, 6.173, 10.613], [10.188, 4.301, 6.377], [8.76, 2.899, 10.872], [1.618, 2.688, 5.535], [0.97, 7.788, 8.738], [1.821, 6.4, 8.679], [9.697, 1.6, 11.182], [4.386, 8.223, 7.462], [10.476, 3.563, 13.805], [6.209, 0.022, 7.381], [9.801, 0.738, 9.78], [0.701, 8.116, 7.203], [10.209, 9.089, 5.185], [0.284, 4.946, 10.04], [3.456, 3.713, 11.484], [6.171, 10.5, 5.751], [0.667, 1.459, 7.641], [8.289, 5.987, 10.302], [4.634, 4.598, 12.178], [4.161, 7.558, 9.938], [5.818, 1.536, 5.29], [7.659, 10.104, 5.175], [1.819, 3.884, 7.892], [4.148, 8.184, 5.839], [5.887, 1.155, 8.491], [1.2, 8.951, 5.899], [4.926, 4.071, 5.737], [9.696, 1.158, 8.231], [5.078, 9.391, 5.25], [9.959, 6.596, 12.152], [6.01, 4.113, 12.966], [1.77, 10.483, 5.911], [5.759, 2.565, 7.7], [1.57, 0.152, 15.962], [4.218, 2.12, 22.911], [0.218, 9.124, 21.323], [6.703, 3.875, 19.609], [4.377, 10.513, 14.802], [2.399, 0.257, 17.806], [6.884, 7.37, 21.808], [9.671, 9.033, 14.425], [4.221, 5.619, 22.91], [3.075, 0.371, 23.333], [9.346, 3.878, 19.271], [5.517, 7.369, 23.28], [6.629, 8.975, 17.529], [0.22, 5.622, 21.322], [5.468, 9.123, 21.324], [1.362, 0.307, 19.542], [0.265, 3.87, 23.277], [7.994, 2.12, 21.519], [7.996, 5.621, 21.517], [7.981, 7.322, 17.978], [6.797, 7.169, 19.664], [8.049, 7.552, 15.8], [4.106, 4.123, 19.136], [8.015, 3.979, 17.646], [6.516, 0.779, 19.324], [3.634, 9.286, 17.863], [8.324, 3.87, 23.33], [0.063, 5.568, 19.177], [5.466, 2.122, 21.324], [3.076, 7.371, 23.332], [0.996, 2.253, 17.557], [8.785, 1.953, 17.685], [0.215, 2.119, 21.32], [9.47, 2.119, 22.907], [3.074, 3.871, 23.335], [3.244, 4.015, 16.092], [5.516, 3.869, 23.28], [9.473, 9.119, 22.911], [9.439, 7.284, 19.494], [9.469, 5.619, 22.908], [0.268, 0.371, 23.28], [10.296, 2.092, 19.248], [1.633, 3.871, 21.807], [2.746, 9.121, 21.52], [2.535, 3.696, 17.958], [5.469, 5.62, 21.323], [1.618, 5.58, 17.805], [9.282, 0.281, 19.502], [1.49, 7.415, 19.703], [8.327, 0.372, 23.335], [4.22, 9.121, 22.909], [6.883, 0.37, 21.809], [1.068, 8.828, 17.576], [-0.069, 9.045, 19.29], [0.923, 8.512, 15.503], [6.731, 5.627, 17.519], [2.744, 2.121, 21.522], [2.747, 5.619, 21.52], [5.356, 2.381, 19.097], [5.516, 0.372, 23.282], [1.633, 0.37, 21.805], [5.562, 5.651, 19.215], [0.613, 6.665, 14.828], [7.995, 9.121, 21.527], [1.635, 7.37, 21.806], [9.123, 9.044, 17.729], [8.326, 7.368, 23.334], [0.267, 7.372, 23.279], [6.882, 3.87, 21.806], [1.324, 3.777, 19.68], [7.834, 0.091, 17.971], [2.625, 7.451, 18.01], [2.757, 7.628, 15.907], [5.183, 8.205, 15.954], [5.591, 3.264, 14.308], [6.853, 9.112, 14.181], [9.022, 5.597, 14.39], [3.621, 1.8, 18.169], [9.276, 5.688, 17.538], [6.024, 3.086, 17.194], [6.276, 0.843, 13.754], [1.674, 1.666, 13.846], [1.754, 9.234, 13.815], [2.655, 0.236, 14.405], [0.174, 8.884, 12.164], [8.593, 3.704, 15.747], [5.113, 4.17, 15.892], [2.739, 5.772, 14.359], [7.135, 5.19, 13.136], [10.04, 1.872, 15.547], [4.916, 5.9, 15.176], [6.496, 2.833, 12.012]]}, "run_times": ["melt and quench of 2 cells with the learned potential PET-MAD, 64 runs (164 atoms): 2,234 to 7,259 s each on 4 vCPUs (AMD EPYC, Intel Xeon).", "r²SCAN relaxation, 128 runs (164 atoms): 120 to 1,363 s each on 16 vCPUs (AMD EPYC, Intel Xeon).", "HSE06 single point, 4 runs (164 atoms): 431 to 812 s each on 16 vCPUs (AMD EPYC, Intel Xeon)."]}